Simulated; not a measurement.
{"formula": "La6Ru2N", "space_group": "P2_1/c", "property": "electric field gradients and quadrupole couplings", "method": {"name": "r²SCAN", "program": "dft", "known_error": "In our tests on 74 crystals, 83 quadrupole couplings of various elements lay typically 10% from the measured ones, and within 25% four times in five, though small ones can be far off."}, "notes": ["The gradients are for atoms at rest. Vzz is the tensor's principal value of largest size. A coupling is the size of eQVzz/h, for the isotope's tabulated quadrupole moment Q (Stone, IAEA, INDC(NDS)-0833, 2021). A site's number counts its element's sites in the structure's order.", "At La1, La2, La3 and Ru, a coarser mesh of k-points may change the gradient by up to a quarter, or by 0.04 × 10²¹ V/m² where it is small."], "caution": "Some of these results are doubtful; see the notes after them.", "structure": {"cell": {"a": 6.841, "b": 7.256, "c": 12.008, "beta": 124.03}, "sites": [["La", "4e", 0.0992, 0.1893, 0.4335], ["La", "4e", 0.2551, 0.6644, 0.4402], ["La", "4e", 0.3595, 0.0717, 0.2433], ["Ru", "4e", 0.2294, 0.1039, 0.7578], ["N", "2a", 0, 0, 0]], "relaxed_in": "r²SCAN", "starting_structure": "a calculated one from the Alexandria database"}, "values": {"sites": {"La1": {"Vzz_1e21_V_per_m2": -13.1, "asymmetry": 0.99, "isotope": "139La", "quadrupole_coupling_size_MHz": 65.1, "highest_NQR_line_MHz": 12.5}, "La2": {"Vzz_1e21_V_per_m2": 18.2, "asymmetry": 0.78, "isotope": "139La", "quadrupole_coupling_size_MHz": 90.5, "highest_NQR_line_MHz": 18.2}, "La3": {"Vzz_1e21_V_per_m2": -17.6, "asymmetry": 0.89, "isotope": "139La", "quadrupole_coupling_size_MHz": 87.9, "highest_NQR_line_MHz": 17.2}, "Ru": {"Vzz_1e21_V_per_m2": 12.4, "asymmetry": 0.48, "isotope": "101Ru", "quadrupole_coupling_size_MHz": 138, "highest_NQR_line_MHz": 39.8}, "N": {"Vzz_1e21_V_per_m2": -0.67, "asymmetry": 0.72, "Vzz_axis": "towards a neighbouring La", "isotope": "14N", "quadrupole_coupling_size_MHz": 0.33, "highest_NQR_line_MHz": 0.307}}}, "ground_state": {"method": "r²SCAN", "program": "dft", "energy_above_hull_meV_per_atom": 25, "magnetic_order": "none"}, "notes_on_the_results": {"notes": ["By Löwdin's projections, N's p orbital along the axis of Vzz holds 1.37 electrons, and the two across it 1.36 each on average. These counts move charge from anions to cations, so they compare only between sites with like neighbours, and to about 0.03 electron. In our tests an imbalance of under 0.2 electron followed the gradient poorly.", "Where the asymmetry is near 1, Vzz's sign and axis say little."]}, "run_times": {"this_property": ["r²SCAN single point with electric field gradients, 2 runs (18 atoms): 26 s (200 k-points) and 41 s (420 k-points) on 16 vCPUs (AMD EPYC).", "r²SCAN single point (18 atoms, 200 k-points): 48 s on 16 vCPUs (AMD EPYC).", "Together these used 31 vCPU-minutes."]}}